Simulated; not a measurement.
{"material": "amorphous Zr₇₂Ni₂₂Mo₆", "family": "amorphous metals", "design": {"base": "Zr", "second": "Ni", "second_percent": 22, "third": "Mo", "third_percent": 6, "fourth": null, "fourth_percent": 0}, "nominal_atomic_percent": {"Mo": 6.0, "Ni": 22.0, "Zr": 72.0}, "method": "One cell of this glass, which learned potentials quenched from the melt and DFT then relaxed. One cell's values scatter about the glass's. So fast a quench leaves more disorder than a real glass has, and the composition may really crystallise or unmix. VASP then calculated the cells in r²SCAN at one k-point, without spin. A cell counts as relaxed if no force is over 0.15 eV/Å. For the moduli, our DFT code relaxed the atoms of this cell further, to a tolerance of 0.01 eV/Å, in r²SCAN at one k-point, at VASP's volume and with spin treated as in VASP. No atom moved by more than 0.05 Å. Our DFT code then relaxed the atoms again under each of six strains, at ±1%. A cell gives no moduli if an atom then moves by over 0.15 Å. One k-point is coarse for a metal, so a finer mesh could move the moduli either way. The moduli are Voigt's averages, an upper bound. Neighbours are counted within the mean of their solid-angle shells, and their means are over the atoms. The mean bond length averages each kind of bond's median. The formation energy is from the elements' crystals and molecules, whose runs had their own cutoff and k-meshes, with no correction.", "check_against_measurements": {"summary": "Against measurements on amorphous metals, this method's mean error, and its root-mean-square error in a change, were: density 3% high and 9% (31 cases); Young's modulus 9% low and 17% (58 cases, and 2 with no value). Over amorphous materials of all sorts, they were 1% high and 2% for 50 bond lengths, and 1% high and 13% for 53 coordination numbers. No formation energy or thermal conductivity was compared. Magnetisations were compared almost only for alloys rich in Fe, Co and Ni. The spins start parallel, so a dilute alloy can keep a moment here and really be no ferromagnet, as Co₄₅Y₅₅ did, with 0.12 T. Moduli for which DFT relaxed the atoms under strain, as here, weren't compared with measurements. In those that were, a learned potential proposed how the atoms shift, which relaxes them less fully, and so gives stiffer values. So this record's method is probably further below measured moduli, on average, than that comparison shows.", "properties": {"density": {"bar": "missed, with an error in a change of 9%, against a bar of 5.5% and 80% for predicting no change", "least_change_taken_as_resolved": "10%"}, "Young's modulus": {"bar": "unchecked", "least_change_taken_as_resolved": "22%"}}}, "atoms_in_the_cell": {"Mo": 6, "Ni": 22, "Zr": 72}, "density_g_per_cm3": 7.046, "youngs_modulus_gpa": 60.224, "mean_coordination": 12.3, "mean_bond_length_angstrom": 3.041, "formation_energy_ev_per_atom": -0.078, "bulk_modulus_gpa": 106.218, "shear_modulus_gpa": 21.424, "failures": [], "structure_from_the_learned_potential": {"cubic_cell_side_angstrom": 12.576, "positions_angstrom": {"Mo": [[3.508, 2.112, 7.109], [6.292, 4.906, 8.152], [1.697, 4.289, 5.648], [11.428, 7.671, 6.783], [6.768, 9.845, 7.963], [3.233, 5.936, 4.171]], "Ni": [[7.286, 7.683, 4.53], [10.8, 10.317, 9.707], [12.392, 8.581, 10.86], [0.06, 11.786, 6.597], [7.572, 4.9, 0.271], [9.02, 0.155, 4.161], [9.902, 4.356, 4.387], [10.845, 2.75, 8.341], [8.153, 3.893, 2.61], [12.162, 1.701, 6.399], [0.977, 11.018, 3.082], [3.708, 8.79, 4.864], [10.231, 12.289, 6.404], [3.387, 11.671, 10.169], [3.389, 8.846, 0.83], [3.283, 6.322, 10.62], [8.741, 1.319, 8.083], [2.988, 7.538, 8.444], [5.419, 10.191, 0.976], [12.025, 2.361, 10.563], [9.762, 1.574, 10.278], [7.479, 10.574, 12.25]], "Zr": [[0.845, 6.42, 9.08], [9.809, 9.984, 7.485], [0.952, 2.929, 8.231], [11.282, 4.676, 10.255], [5.456, 7.289, 9.282], [5.296, 4.719, 2.253], [3.699, 10.88, 2.976], [1.624, 1.179, 11.157], [7.666, 12.211, 6.36], [11.72, 12.494, 4.28], [11.467, 0.373, 12.293], [8.524, 0.28, 12.514], [0.09, 6.102, 3.811], [4.679, 0.079, 5.551], [5.097, 7.908, 2.806], [1.882, 1.352, 5.051], [6.395, 2.411, 7.139], [1.874, 4.241, 10.926], [7.99, 7.391, 7.224], [1.741, 7.299, 6.143], [3.065, 11.428, 0.12], [6.038, 9.857, 5.177], [7.858, 6.415, 2.301], [1.936, 8.205, 2.909], [0.462, 9.461, 8.074], [8.361, 11.804, 9.657], [9.813, 6.897, 4.708], [5.411, 10.119, 10.709], [10.567, 7.446, 9.247], [2.532, 8.675, 10.921], [9.677, 2.198, 5.779], [10.177, 11.229, 2.036], [5.058, 6.959, 6.088], [8.833, 4.282, 7.925], [1.196, 0.829, 1.942], [0.021, 3.276, 0.566], [5.976, 7.529, 12.483], [2.173, 3.911, 2.687], [9.874, 1.82, 2.331], [3.93, 9.741, 7.761], [6.86, 11.9, 2.552], [10.245, 9.923, 12.071], [0.525, 9.965, 0.837], [7.934, 9.197, 1.791], [12.08, 9.352, 4.82], [12.192, 3.066, 3.973], [0.644, 11.017, 10.602], [2.089, 10.682, 5.443], [6.753, 2.46, 0.921], [5.467, 12.406, 8.589], [11.4, 0.229, 8.725], [5.528, 0.265, 11.946], [5.277, 4.722, 11.332], [0.254, 6.645, 0.039], [4.12, 2.282, 9.712], [8.08, 8.84, 10.191], [3.499, 4.924, 7.962], [7.968, 5.702, 10.355], [9.696, 6.879, 12.236], [4.321, 1.215, 2.504], [3.601, 2.723, 0.263], [7.339, 4.889, 5.126], [2.185, 12.49, 8.043], [10.519, 5.039, 1.918], [7.272, 2.403, 10.183], [4.407, 3.57, 5.062], [3.146, 6.19, 0.692], [9.552, 3.248, 12.201], [11.649, 4.913, 6.643], [9.088, 10.018, 4.568], [10.951, 8.182, 2.136], [6.96, 1.976, 4.046]]}}, "structure_relaxed_by_dft": {"cubic_cell_side_angstrom": 12.574, "positions_angstrom": {"Mo": [[3.53, 2.027, 7.151], [6.336, 4.959, 8.224], [1.545, 4.132, 5.584], [11.512, 7.623, 6.769], [6.85, 9.938, 7.887], [3.408, 6.072, 4.021]], "Ni": [[7.338, 7.635, 4.484], [10.83, 10.332, 9.696], [12.41, 8.51, 10.695], [0.075, 11.799, 6.649], [7.649, 4.895, 0.296], [9.021, 0.13, 4.228], [9.794, 4.349, 4.513], [10.848, 2.75, 8.356], [8.01, 3.901, 2.803], [12.145, 1.751, 6.391], [0.997, 11.036, 2.94], [3.769, 8.976, 4.884], [10.236, 12.298, 6.478], [3.429, 11.761, 10.327], [3.561, 8.925, 0.736], [3.303, 6.271, 10.517], [8.698, 1.387, 8.145], [3.0, 7.501, 8.314], [5.399, 10.577, 1.135], [12.049, 2.268, 10.544], [9.79, 1.538, 10.288], [7.404, 10.598, 12.188]], "Zr": [[0.846, 6.423, 8.995], [9.834, 9.971, 7.444], [0.975, 2.878, 8.279], [11.332, 4.601, 10.256], [5.45, 7.286, 9.294], [5.254, 4.838, 2.28], [3.727, 11.011, 3.11], [1.655, 1.184, 11.238], [7.679, 12.262, 6.451], [11.709, 12.434, 4.362], [11.558, 0.113, 12.247], [8.543, 0.24, 12.542], [0.084, 6.121, 3.522], [4.72, 12.499, 5.816], [5.119, 8.088, 2.715], [1.864, 1.291, 5.027], [6.289, 2.401, 7.245], [1.865, 4.242, 10.955], [7.96, 7.406, 7.223], [1.724, 7.137, 5.984], [2.884, 11.371, 0.275], [6.244, 9.828, 5.117], [7.862, 6.482, 2.267], [2.037, 8.32, 2.872], [0.485, 9.414, 7.954], [8.454, 11.832, 9.714], [9.84, 6.866, 4.766], [5.216, 10.04, 10.958], [10.53, 7.388, 9.216], [2.513, 8.584, 10.853], [9.611, 2.153, 5.771], [10.284, 11.177, 2.004], [5.068, 7.067, 6.032], [8.823, 4.269, 7.867], [1.184, 0.862, 1.976], [12.529, 3.284, 0.527], [6.07, 7.505, 12.418], [2.14, 4.007, 2.649], [9.765, 1.756, 2.342], [3.948, 9.743, 7.829], [7.015, 12.056, 2.606], [10.193, 9.847, 12.006], [0.408, 9.758, 0.744], [7.896, 9.327, 1.754], [12.162, 9.26, 4.61], [12.124, 3.012, 3.933], [0.745, 10.942, 10.473], [2.018, 10.705, 5.437], [6.806, 2.506, 1.007], [5.553, 12.397, 8.822], [11.433, 0.2, 8.761], [5.457, 0.306, 12.042], [5.346, 4.762, 11.399], [0.222, 6.578, 12.442], [4.103, 2.374, 9.72], [8.031, 8.895, 10.136], [3.513, 4.948, 7.813], [7.99, 5.735, 10.392], [9.777, 6.796, 12.215], [4.278, 1.246, 2.482], [3.698, 2.842, 0.247], [7.176, 4.898, 5.126], [2.286, 12.417, 8.081], [10.364, 4.891, 2.009], [7.215, 2.381, 10.209], [4.214, 3.594, 5.058], [3.139, 6.31, 0.649], [9.519, 3.161, 12.161], [11.639, 4.855, 6.602], [9.199, 10.043, 4.519], [10.783, 8.106, 2.133], [6.702, 1.982, 4.21]]}}, "run_times": ["tight r²SCAN relaxation in our DFT code, 6 runs (100 atoms): 62 to 144 s each on 16 vCPUs (AMD EPYC).", "r²SCAN relaxations in our DFT code at a strain of each sign, 28 runs (100 atoms): 96 to 355 s each on 16 vCPUs (AMD EPYC, Intel Xeon)."]}